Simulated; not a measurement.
{"formula": "Ac2AsH2I", "space_group": "P-3m1", "property": "Bader charges", "method": {"name": "r²SCAN, with Bader's analysis of the density", "program": "our DFT code", "known_error": "In our tests on over 100 crystals, our DFT code's and VASP's mean charges of an element differed by 0.01 e in the median, and by about 0.3 e at most, in perchlorates, where our DFT code's match a calculation with all the electrons."}, "notes": ["A Bader charge is not an oxidation state: in a salt it's usually smaller, and in an alloy it also counts how the atoms share the space.", "Our own script averages the atoms' charges, and gives any maximum of the density on a bond between two like atoms of a non-metal or metalloid to those atoms.", "The values leave out spin–orbit coupling.", "The remaining notes are on the crystal's structure and ground state.", "The gap in r²SCAN is typically 20 to 30% too narrow, by our tests."], "values": {"mean_charges_e": {"Ac": 1.92, "As": -1.72, "H": -0.69, "I": -0.74}, "mean_basin_volumes_Å3": {"Ac": 25.4, "As": 34.0, "H": 10.6, "I": 42.8}}, "structure": {"cell": {"a": 4.361, "c": 9.03}, "sites": [["Ac", "2d", "1/3", "2/3", 0.2109], ["As", "1a", 0, 0, 0], ["H", "2d", "1/3", "2/3", 0.7533], ["I", "1b", 0, 0, 0.5]], "relaxed_in": "r²SCAN", "starting_structure": "a calculated one from the Alexandria database"}, "ground_state": {"method": "r²SCAN", "program": "our DFT code", "energy_above_hull_meV_per_atom": 0, "magnetic_order": "none"}, "run_times": {"this_property": ["Our DFT code, r²SCAN single point with Bader charges (6 atoms, 300 k-points): 18 s on 4 vCPUs (Intel Xeon)."]}}